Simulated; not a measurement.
{"step": "AlH(EtCp)* → AlH* + (EtCp)*", "abbreviations": {"EtCp": "ethylcyclopentadienyl, C7H9"}, "face": "IrAl(110)", "about": "Part of a network of reactions for the thermal atomic layer deposition of IrAl on itself. The slab was cut from the crystal at rev-vdW-DF2's lattice (a = 3.006 Å), and is 6.5 Å thick, with its lowest 50% of atoms held and Al and Ir outermost. In rev-vdW-DF2 it had the lowest surface energy, by only 1 to 3%, of 8 endings of 5 low-index faces that aren't polar, each in its smallest cell, at chemical potentials midway between those of the film's equilibria with its two neighbouring solids. In rev-vdW-DF2's tests of this slab with Cl, CO and an adatom, a finer k-mesh than the energies' moved an energy of adsorption by up to 0.04 eV (2.2%), a wider cell (where the site was the same) by 0.02 eV (1.0%), and more held layers by 0.08 eV (4.1%), where the percentages are of those energies' mean size.", "method": "Plane-wave PAW DFT in our DFT code. rev-vdW-DF2 made the structures and vibrations, from starts that learned potentials proposed, and r²SCAN+rVV10, optB88-vdW and RPBE are single points on those structures. optB88-vdW is close kin to rev-vdW-DF2, so their agreement shows little, and RPBE has no dispersion, so it binds large fragments too weakly. A star marks what is adsorbed. Each fragment is alone in its cell on a clean face, where a film that grows is crowded and rough. Energies are electronic, with no zero-point energy unless they say so. The slab is Al32Ir32, with its lowest 32 atoms held, in a cell of 1.02 nm² by 25 Å, with a dipole correction. Its k-mesh is 2×2 shifted for structures and 3×3 for energies, which are extrapolated from a Gaussian smearing of 0.2 eV. Each energy had a search for lower electronic states. rev-vdW-DF2's also tested for a magnet, and the other methods have spin only where it found one. Wavenumbers are with the slab held still, so by the reduced mass the stretch of a bond to one of its atoms is too low, by up to about half where that atom is much the lighter. Reactants and products are each at their lowest found, and apart, from runs that aren't among those timed here. Atoms count as bonded within 1.22 times the sum of their covalent radii plus 0.1 Å, and hollows of different stacking aren't told apart.", "search": "The learned potential PET-MAD began 32 scans, and refined the lowest, which it also tried at 24 other places. Another learned potential climbed from 32 copies of the lowest tops. DFT tried 3 of the lowest paths, and a lower one may exist. Moves between sites and conformers are taken to be faster than the step. One calculator jumped between all these structures, which is the likely cause of any warning on its trajectory's energy.", "known_errors": ["Against 15 barriers of small molecules on Ru, Rh, Ir and NiAl, derived from measurements (three are those of functionals that match molecular beams, one of them RPBE), the mean absolute error was 0.41 eV (46% of the mean size) in rev-vdW-DF2, 0.50 (55%) in r²SCAN+rVV10, 0.35 (39%) in optB88-vdW and 0.16 (18%) in RPBE. On average rev-vdW-DF2 put the 7 from the gas 0.56 eV (77%) too low, the 5 splittings on the surface 0.29 eV (31%) too low and the 3 recombinations 0.28 eV (22%) too high. In rev-vdW-DF2, 29 differences between them of over 0.2 eV (0.87 on average) were 58% off, and 86% had the right sign. So rev-vdW-DF2 missed our pass mark (0.2 eV and 25%, with differences under 50% off and 85% right in sign). RPBE met it. Trends between faces are barely tested. No measured case had a halogen, a precursor or a large ligand, or was on Mo or a silicide.", "In all 26 whole reactions that were checked against tabulated enthalpies (of metal halides, carbonyls and RuO₄), all four methods put the way from the gaseous precursor to the film too far uphill, by a mean 1.6 to 1.9 eV a molecule (47% to 57% of the mean size). Their spread doesn't show this error, and how it's shared among the steps is unknown.", "A random 162 steps were searched again on PET-MAD alone, about three times as hard and from another seed. In rev-vdW-DF2 its top was over 0.1 eV lower (about 14% of a typical barrier) in 24, and that much higher in 11. Only 10 of the lower ones were converged saddles that lead to the products, and those were at most 0.5 eV lower.", "As a test of the program alone, VASP made r²SCAN+rVV10 single points on the same structures for 1099 steps of smaller fragments without spin. Its barriers differed from our DFT code's by a mean 0.004 eV (0.6% of their mean size), and by at most 0.03."], "outcome": "The top is a saddle that was converged on DFT's forces, with a negative curvature along its mode. DFT relaxations from its two sides gave the structures before and after it. Those could stop at 0.05 eV/Å, so either may be a shelf and no true minimum.", "top_above_the_reactants_eV": {"rev-vdW-DF2": 0.41, "r²SCAN+rVV10": 0.5, "optB88-vdW": 0.34, "RPBE": 0.28, "range": "0.22 eV, 58% of their mean size (0.16 eV without RPBE)"}, "reaction_energy_eV": {"rev-vdW-DF2": 0.06, "r²SCAN+rVV10": 0.18, "optB88-vdW": -0.03, "RPBE": -0.13, "range": "0.31 eV, of values near zero (0.21 eV without RPBE)", "signs": "differ, but only by RPBE's"}, "rates": {"about": "By transition-state theory, at kT/h over the highest in free energy of the top and the two sides, with no tunnelling, diffusion or count of equivalent paths. Where two fragments meet, a constant is per site, and is to be multiplied by both coverages. The adsorbate's atoms vibrate harmonically on a rigid slab, with imaginary modes and those under 50 cm⁻¹ raised to that, which understates the entropy of what is loosely bound.", "°C": [200, 300, 400], "forward": {"rev-vdW-DF2_zero_point_change_to_the_top_eV": -0.02, "rev-vdW-DF2_prefactor_over_the_top_at_300_°C_per_s": "1.9e+13", "log10_rate_constant_per_s": {"rev-vdW-DF2": [9.1, 9.9, 10.4], "r²SCAN+rVV10": [8.1, 9.1, 9.7], "optB88-vdW": [9.8, 10.5, 10.9], "RPBE": [10.5, 11.0, 11.4], "range": [2.4, 1.9, 1.7], "range_without_RPBE": [1.7, 1.4, 1.2]}}, "backward": {"rev-vdW-DF2_zero_point_change_to_the_top_eV": 0.0, "rev-vdW-DF2_prefactor_over_the_top_at_300_°C_per_s": "1.9e+12", "log10_rate_constant_per_s": {"rev-vdW-DF2": [8.6, 9.2, 9.7], "r²SCAN+rVV10": [8.9, 9.5, 9.9], "optB88-vdW": [8.4, 9.1, 9.5], "RPBE": [7.9, 8.7, 9.2], "range": [1.0, 0.8, 0.7], "range_without_RPBE": [0.5, 0.4, 0.4]}}}, "in_rev-vdW-DF2": {"apart": {"AlH(EtCp)*": "Al to 2 Al and 2 Ir; C to 1 Ir (×4); C to 1 Al", "AlH*": "Al to 2 Al and 2 Ir", "(EtCp)*": "C to 1 Ir (×3)"}, "along_the_path": {"before": {"eV_against_the_top_on_the_structures_mesh": -0.25, "parting_Al1–C10_Å": 2.25, "bonded": "Al to 2 Al and 2 Ir; C to 1 Ir (×4); C to 1 Al"}, "top": {"eV_against_the_top_on_the_structures_mesh": 0.0, "parting_Al1–C10_Å": 2.51, "bonded": "Al to 2 Al and 2 Ir; C to 1 Ir (×3)"}, "after": {"eV_against_the_top_on_the_structures_mesh": -0.06, "parting_Al1–C10_Å": 2.96, "bonded": "Al to 2 Al and 2 Ir; C to 1 Ir (×3)"}}, "at_the_top": {"bonds_to_the_slab_Å": {"Al1–Ir(s)": [2.48, 2.52], "Al1–Al(s)": [2.72, 2.98], "C12–Ir(s)": [2.31], "C14–Ir(s)": [2.22], "C16–Ir(s)": [2.26]}, "own_bonds_Å": {"C2–C6": 1.52, "C6–C9": 1.5, "Al1–C10": 2.51, "C9–C10": 1.42, "C10–C12": 1.49, "C12–C14": 1.45, "C9–C16": 1.45, "C14–C16": 1.5, "Al1–H18": 1.59}, "bader_charge_e": 0.68, "bader_charges_e": {"Al1": 1.95, "C2": 0.01, "C6": 0.04, "C9": -0.04, "C10": -0.38, "C12": -0.11, "C14": -0.16, "C16": -0.12}, "work_function_eV": {"clean": 5.22, "with_it": 4.3}, "d_band_centre_of_the_bonded_atoms_when_clean_eV": -1.69, "largest_move_of_a_slab_atom_Å": 0.17, "wavenumbers_cm-1": "133i 69 87 112 130 149 177 189 223 254 324 337 355 422 472 541 578 597 615 705 745 760 837 856 901 909 941 955 975 1032 1039 1051 1127 1175 1248 1254 1278 1306 1351 1368 1385 1419 1447 1452 1833 2886 2914 2936 3001 3006 3013 3030 3041 3084", "structure_Å": "Al1 0.00 0.00 1.80; C2 2.60 1.30 3.71; H3 2.04 1.75 2.87; H4 1.88 0.81 4.38; H5 3.06 2.13 4.27; C6 3.67 0.34 3.22; H7 4.42 0.87 2.61; H8 4.25 -0.03 4.10; C9 3.22 -0.90 2.51; C10 1.91 -1.47 2.50; H11 1.22 -1.21 3.31; C12 2.05 -2.90 2.10; H13 1.36 -3.65 2.49; C14 3.45 -3.18 1.91; H15 3.92 -4.08 2.32; C16 4.17 -1.86 1.99; H17 5.18 -1.85 2.42; H18 -0.49 0.30 3.29; Al(s) -1.87 1.40 -0.06; Al(s) 1.64 -1.06 -0.08; Ir(s) -0.98 -1.09 -0.19; Ir(s) 0.76 1.37 -0.17; Ir(s) 2.53 -3.48 -0.08; Ir(s) 4.24 -1.10 -0.13"}}, "notes_on_the_results": {"doubts": ["AlH(EtCp)* has a ring that lies on the slab, and holds its Al by only one carbon, so it's well on the way to splitting."]}, "run_times": ["a search for a fragment's poses with the learned potential PET-MAD (82 atoms): 639 s on 16 vCPUs (Intel Xeon).", "a search for a step's saddles with the learned potential PET-MAD (82 atoms): 655 s on 16 vCPUs (AMD EPYC).", "rev-vdW-DF2 search for a saddle and its ends in our DFT code, with the learned potential PET-MAD choosing the steps, 2 runs (82 atoms): 238 to 391 s each on 16 vCPUs (AMD EPYC).", "rev-vdW-DF2 relaxation of a slab in our DFT code (64 atoms): 18 s on 16 vCPUs (AMD EPYC).", "rev-vdW-DF2 single point on a slab in our DFT code, with a search for lower electronic states, 3 runs (64 to 82 atoms): 13 to 216 s each on 16 vCPUs (AMD EPYC).", "r²SCAN+rVV10 single point on a slab in our DFT code, with a search for lower electronic states, 2 runs (64 to 82 atoms): 79 to 96 s each on 16 vCPUs (AMD EPYC).", "optB88-vdW single point on a slab in our DFT code, with a search for lower electronic states, 2 runs (64 to 82 atoms): 30 to 35 s each on 16 vCPUs (AMD EPYC).", "RPBE single point on a slab in our DFT code, with a search for lower electronic states, 2 runs (64 to 82 atoms): 19 to 33 s each on 16 vCPUs (AMD EPYC).", "searches for saddles and their ends with a learned potential, and not DFT (82 atoms): 39 s on one shared H100.", "rev-vdW-DF2 force constants of an adsorbate by finite differences in our DFT code, 3 runs (82 atoms): 428 to 1,067 s each on 16 vCPUs (AMD EPYC, Intel Xeon)."]}